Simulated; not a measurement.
{"formula": "HfPt6Zn5", "space_group": "Cmmm", "property": "Bader charges", "method": {"name": "r²SCAN, with Bader's analysis of the density", "program": "our DFT code", "known_error": "In our tests on over 100 crystals, our DFT code's and VASP's mean charges of an element differed by 0.01 e in the median, and by about 0.3 e at most, in perchlorates, where our DFT code's match a calculation with all the electrons."}, "notes": ["Sites are numbered by element in the order of the structure's list, and are given only where an element's atoms differ by 0.05 e or more.", "A Bader charge is not an oxidation state: in a salt it's usually smaller, and in an alloy it also counts how the atoms share the space.", "Our own script averages the atoms' charges, and gives any maximum of the density on a bond between two like atoms of a non-metal or metalloid to those atoms.", "Electrons between the atoms, as in an electride, count as an atom's unless the density has a maximum there.", "The values leave out spin–orbit coupling."], "structure": {"cell": {"a": 4.075, "b": 12.115, "c": 7.191}, "sites": [["Hf", "2a", 0, 0, 0], ["Pt", "4l", 0, 0.5, 0.2544], ["Pt", "8n", 0, 0.1683, 0.2564], ["Zn", "2d", 0, 0, 0.5], ["Zn", "4i", 0, 0.3269, 0], ["Zn", "4j", 0, 0.3366, 0.5]], "relaxed_in": "r²SCAN", "starting_structure": "a calculated one from the Alexandria database"}, "values": {"mean_charges_e": {"Hf": 1.94, "Pt": -0.82, "Zn": 0.6}, "charges_of_unlike_sites_e": {"Pt1": -0.9, "Pt2": -0.78, "Zn1": 0.64, "Zn2": 0.56, "Zn3": 0.62}, "mean_basin_volumes_Å3": {"Hf": 11.5, "Pt": 18.9, "Zn": 10.6}}, "ground_state": {"method": "r²SCAN", "program": "our DFT code", "energy_above_hull_meV_per_atom": 7, "magnetic_order": "none"}, "run_times": {"this_property": ["Our DFT code, r²SCAN single point with Bader charges (12 atoms, 480 k-points): 77 s on 4 vCPUs (AMD EPYC)."]}}